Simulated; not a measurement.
{"formula": "ZnTiF6·6H2O", "space_group": "R-3", "property": "refractive index and optical absorption", "method": {"name": "r²SCAN+rVV10 by independent particles, moved to HSE06's gap, without excitons, local fields, phonons or spin–orbit coupling", "program": "dft", "known_error": "In our tests on three crystals of molecules or rare-gas atoms the refractive index was 6 to 9% too high, partly because their relaxed cells are denser than the measured ones."}, "notes": ["The onsets rest on HSE06's gap, which is too narrow in such crystals, and leave out excitons, which lower a real edge and so take back much of that error, or reverse it. In our two tests, that gap lay 0.3 and 0.4 eV above the measured edge of absorption.", "Coordinates of k are in the reciprocal axes of the conventional cell.", "The remaining notes are on the crystal's structure and ground state.", "In a wide-gap oxide of Ti, V, Nb, Ta, Mo or W, the gap in r²SCAN+rVV10 is typically 0 to 15% below the measured edge of absorption, by our tests."], "caution": "The crystal's structure or ground state is in some doubt; see the notes after the results.", "values": {"refractive_index_at_long_wavelengths": 1.46, "electronic_permittivity": 2.12, "refractive_index_at_589_nm": 1.47, "refractive_index_at_589_nm_by_polarisation": {"across c": 1.46, "along c": 1.48}, "birefringence_at_long_wavelengths": 0.013, "birefringence_at_589_nm": 0.013, "abbe_number": 62, "onset_of_direct_absorption_at_1_per_μm_eV": 5.41, "onset_above_band_gap_eV": 0.04, "onset_of_direct_absorption_at_10_per_μm_eV": 6.72, "direct_absorption_at_589_nm_per_μm": 0, "efficiency_of_an_ideal_solar_cell_0.5_μm_thick_by_direct_absorption_percent": 0.0}, "structure": {"cell": {"a": 9.463, "c": 9.656}, "sites": [["Zn", "3a", 0, 0, 0], ["Ti", "3b", 0, 0, 0.5], ["O", "18f", -0.0034, 0.18, 0.1202], ["H", "18f", 0.0367, 0.8407, 0.7832], ["H", "18f", 0.0906, 0.289, 0.1113], ["F", "18f", 0.1011, 0.9147, 0.6116]], "relaxed_in": "r²SCAN+rVV10", "starting_structure": "a measured one from the Crystallography Open Database"}, "ground_state": {"method": "r²SCAN+rVV10", "program": "dft", "energy_above_hull_meV_per_atom": 0, "magnetic_order": "none"}, "notes_on_the_results": {"notes": ["Every transition is moved up by 1.72 eV, which makes the least direct gap 5.37 eV, as in HSE06. That is also its band gap, to within 0.02 eV.", "The transition across r²SCAN+rVV10's least direct gap, at the zone-boundary point k = (0, 1, 0.5), is weak: its Kane energy 2|p|²/m is 0.02 eV, as a mean over polarisations (0.03 across c and 0.00 along c). That is summed over the 2 transitions within about 0.03 eV of the lowest. The first transition at that point whose mean Kane energy is 1 eV or more lies 2.56 eV higher.", "The polarisations' onsets lie close together: their spread, from where one reaches 1 per μm to where all do, is 0.04 eV.", "Up to 12 eV, the mean ε₂, smoothed by 0.1 eV, has 5 peaks, of which the lowest in energy and the most prominent are 0.35 at 6.8 eV, 4.0 at 7.9 eV, 3.1 at 10.6 eV and 3.3 at 11.4 eV.", "The remaining notes are on the crystal's structure and ground state.", "The crystal's relaxation moved far from the starting structure.", "Its volume ends 5% smaller than in the measured structure from which it began. The calculation leaves out thermal and zero-point expansion."]}, "run_times": {"this_property": ["HSE06 single point with band energies (26 atoms, 3×3×3 k-mesh, bands at 4 k-points): 18 s on 16 vCPUs (AMD EPYC).", "r²SCAN+rVV10 single point with independent-particle optics (26 atoms, 81 k-points, 124 bands, k·p interpolation between the k-points): 20 s on 16 vCPUs (AMD EPYC).", "r²SCAN+rVV10 single point with independent-particle optics (26 atoms, 81 k-points, 1 k-point for the optics, 45 empty bands): 10 s on 16 vCPUs (AMD EPYC).", "Together these used 13 vCPU-minutes."]}}